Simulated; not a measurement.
{"formula": "PdPtCu2", "space_group": "Fm-3m", "property": "orbital make-up of the electronic states", "method": {"name": "r²SCAN, with Löwdin's projections of the states", "program": "our DFT code", "known_error": "In our tests on 61 crystals, our DFT code and VASP agreed within 0.05 eV on a centre and 1 point on a share nine times in ten, but another choice of orbitals often changes a share by 10 to 60% of itself, and typically moves a centre by 0.1 eV, or by 0.3 for an early metal's d and 0.7 for a metal's p."}, "notes": ["Our DFT code projects the states on free atoms' orbitals, made orthogonal by Löwdin's method, and our own script averages over energy, so counts and shares are approximate.", "A shell's centre is the mean energy of the middle 80% of its filled states, over all its element's atoms, and its marks are the means around their 10% and 90% points. Its count includes its share of the bonds, so a formally empty shell has one too.", "Energies are from the Fermi level, and states are counted down to −12 eV. A shell may have gaps between its marks, so its centre is a mean and needn't be a level. Weight in a distant band can pull a mark far out, and the centre too.", "Densities of states are of both spins, and are converged to about 5%, except beside narrow peaks and in dips. Those at the Fermi level are averaged over about 0.1 eV, so beside a steep edge they take in its tail.", "The rest of the states lies in shells that aren't named, such as most elements' outer s, or in no orbital, as between the atoms. Most metals' empty p shells aren't projected on, so their neighbours' counts and shares take in part of that weight.", "These states are calculated without spin–orbit coupling, which would split Pt 5d."], "caution": "The crystal's structure or ground state is in some doubt; see the notes after the results.", "structure": {"cell": {"a": 5.971}, "sites": [["Pd", "4a", 0, 0, 0], ["Pt", "4b", 0.5, 0.5, 0.5], ["Cu", "8c", 0.25, 0.25, 0.25]], "relaxed_in": "r²SCAN", "starting_structure": "a calculated one from the Alexandria database"}, "values": {"filled_shells": {"Pd 4d": {"electrons_per_atom": 9.5, "centre_eV": -2.45, "lower_mark_eV": -4.7, "upper_mark_eV": -0.4}, "Pt 5d": {"electrons_per_atom": 9.2, "centre_eV": -2.64, "lower_mark_eV": -4.8, "upper_mark_eV": -0.3}, "Cu 3d": {"electrons_per_atom": 9.7, "centre_eV": -2.11, "lower_mark_eV": -4.0, "upper_mark_eV": -0.7}}, "states_at_the_fermi_level_per_eV_per_atom": null, "mean_states_per_eV_per_atom_in_ranges_from_the_fermi_level": {"−1.5 to 0 eV": 2.43, "−0.3 to 0 eV": 2.08, "0 to 0.3 eV": 0.36, "0 to 1.5 eV": 0.24}, "shares_at_the_fermi_level_percent": {"Pt 5d": 33, "Cu 3d": 33, "Pd 4d": 26, "the rest": 7}, "states_at_the_fermi_level_per_eV_per_atom_of_its_element": null}, "ground_state": {"method": "r²SCAN", "program": "our DFT code", "energy_above_hull_meV_per_atom": 20, "magnetic_order": "none"}, "notes_on_the_results": {"notes": ["No value is given for the states at the Fermi level, since the states vary too steeply with energy there for an average to describe them.", "Within 1.5 eV of the Fermi level the density of states, per eV and atom and averaged over about 0.1 eV, is highest (4.87) at −1.45 eV. It stays above half of that from −1.68 to −1.07 eV, which reaches beyond those 1.5 eV. Within 1.5 eV of the Fermi level it is lowest (0.17) at +0.85 eV.", "The remaining notes are on the crystal's structure and ground state.", "Another structure of this formula, one from Alexandria in space group Cmmm, lies 10 meV per atom below the crystal."]}, "run_times": {"this_property": ["Our DFT code, r²SCAN single point with density of states (4 atoms, 10×10×10 k-mesh, 19×19×19 k-mesh for the density of states): 13 s on 4 vCPUs (AMD EPYC)."]}}